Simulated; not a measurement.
{"material": "amorphous SiO₂/largely crystalline HfO₂ with an oxide layer of 75% Tl and 25% Ti", "family": "dipole layers between amorphous silica and largely crystalline hafnia", "design": {"dopant": "Tl", "codopant": "Ti", "share": 25}, "added_cations_1e14_per_cm2": {"Ti": 1.81, "Tl": 5.44}, "method": "Learned potentials made this structure. NEP89 quenched the two films, and PET-MAD relaxed them, and then, with every mass set to 25 u, melted the middle of the stack at 5000 K, held it at 3200 K for 4.5 ps, cooled it to 1400 K in 9 ps and then to 100 K, and relaxed it. r²SCAN at 500 eV (PAW, Γ point, dipole correction) then relaxed it for up to 12 steps, towards 0.12 eV/Å. Atoms tagged 0 stayed where the potentials put them, and those tagged 2 moved as one body. The undoped stacks' and crystalline oxides' values were calculated beforehand in the DFT code, with the same PAW files. A threshold shift is the vacuum step of a blank, which is the same stack with a layer of HfO₂, less this stack's.", "check_against_measurements": "This method missed its check: for six elements, differences between mean shifts were 0.32 V off, where 0.25 was allowed and predicting no change gives 0.44. That supports a large change's direction, and not its size. The other quantities are unchecked. Measured with Ti alone, in other stacks: about +0.25 V for 1 nm of its oxide (Maeng et al., Applied Physics Letters 96, 082905, 2010). No measured shift was compared for Tl.", "limits": "There is no silicon channel, gate metal or fixed charge, and the layer was put at the interface by hand. The potentials have no explicit long-range electrostatics. PET-MAD's energies favour large dipoles more than r²SCAN's do, so it probably exaggerates differences between layers. The slab's free faces can set its gap. The melt's height is fixed by an assumed volume for each oxide, which the added thickness mostly repeats.", "note": "This is one small glass. Its step scatters from glass to glass by 0.6 to 1.2 V, depending on the layer, so only the mean of many is a prediction. A state's shares are as the DFT code divides it among the atoms, and another division would give other shares.", "zero_of_the_shifts": "The blank only adds HfO₂ to HfO₂, which should shift nothing, yet its vacuum step lies 0.26 ± 0.05 V from that of the stack with no layer, for an unknown cause. So the zero of these shifts is unsure by about that much, and those from the blank were mostly more negative than the measured ones.", "threshold_shift_of_all_cells_V": {"mean": -0.962, "standard_error": 0.072, "cells": 125, "mean_from_the_stack_with_no_layer": -0.69}, "r2SCAN": {"vacuum_step_hafnia_less_silica_eV": -0.638, "slab_gap_eV": 3.124, "highest_filled_state_shares": {"Si": 0.01, "O": 0.58, "Hf": 0.02, "Ti": 0.0, "Tl": 0.39}, "lowest_empty_state_shares": {"Si": 0.02, "O": 0.22, "Hf": 0.02, "Ti": 0.73, "Tl": 0.02}, "threshold_shift_V": -1.203, "largest_force_left_eV_per_angstrom": 0.094, "dopants": {"Ti": {"effective_coordination_number": 3.94, "oxygen_bond_angstrom": 1.822, "share_of_its_oxygens_on_Si": 0.5, "share_of_its_oxygens_on_Hf": 0.5}, "Tl": {"effective_coordination_number": 3.95, "oxygen_bond_angstrom": 2.688, "share_of_its_oxygens_on_Si": 0.55, "share_of_its_oxygens_on_Hf": 0.55}}, "Si_O_Si_bridges": 45, "oxygens_on_one_Si": 7, "O_O_bonds": 0}, "structure_from_the_learned_potentials": {"cell_angstrom": [10.5, 10.5, 29.0], "elements": "Si O O O O Si Si O O O Si O Si O O Si Si O Si Si O O O O O O O Si O O Si O O O O O O O Si O Si Si O O Si O Si O O O O Si O O O O Si O O O Si O O Si O O Si O O Si Si Si O O O O Hf O O Hf Hf O O O O O Hf O O O O O Hf O O O Hf O O O O O O Hf O O Hf Hf Hf O O O O O Hf O O Hf Hf Hf O O Hf O O Hf O O O O Hf Hf O O Hf O Hf O Hf Hf O Hf Hf O O Ti O O Tl O Tl Ti Tl O O Tl Tl Tl O", "tags": "111110100100100011010101010011010011110010011010100100100001111001011011112111211211121112121122212211112122121221111112222221212122112222122222111111111111111", "positions_angstrom": [[8.245, 3.162, 12.454], [7.141, 7.17, 12.738], [2.649, 8.492, 10.855], [8.028, 9.378, 12.359], [7.53, 4.64, 12.46], [1.683, 9.349, 5.864], [9.119, 6.967, 9.548], [3.358, 4.165, 8.46], [4.925, 0.256, 5.622], [8.602, 8.429, 9.99], [9.61, 0.079, 6.049], [5.833, 0.377, 8.089], [3.14, 1.771, 11.381], [0.012, 7.313, 8.741], [5.95, 8.423, 5.292], [5.747, 9.278, 8.359], [8.131, 1.772, 9.926], [1.742, 5.125, 10.313], [7.364, 8.308, 6.137], [6.022, 1.269, 11.894], [2.105, 6.207, 7.708], [2.113, 2.945, 11.752], [8.967, 1.576, 5.871], [3.778, 5.017, 12.042], [4.511, 8.769, 7.413], [5.251, 8.822, 9.797], [7.072, 8.589, 7.72], [4.584, 9.181, 5.819], [8.931, 0.431, 10.326], [2.415, 0.385, 11.844], [1.116, 0.447, 8.169], [4.574, 1.983, 12.116], [8.209, 4.13, 6.561], [3.106, 8.949, 5.141], [9.334, 6.037, 13.699], [5.652, 1.012, 15.359], [6.567, 1.625, 10.381], [5.773, 10.214, 12.07], [8.014, 2.541, 6.793], [8.266, 6.064, 8.461], [8.294, 6.107, 12.437], [0.682, 6.831, 7.336], [0.907, 7.991, 6.258], [0.127, 9.327, 11.63], [4.153, 7.891, 10.596], [1.533, 2.036, 8.154], [9.049, 9.517, 11.121], [8.243, 2.182, 8.365], [3.853, 6.544, 9.658], [2.145, 10.183, 7.176], [6.48, 2.259, 6.385], [1.607, 9.721, 11.036], [10.131, 0.107, 7.606], [10.202, 5.732, 6.68], [7.127, 2.039, 12.85], [7.892, 6.78, 5.967], [8.597, 5.654, 6.911], [3.987, 2.076, 7.194], [8.492, 9.428, 5.729], [9.085, 6.184, 10.993], [2.267, 4.574, 11.812], [1.33, 4.98, 13.085], [8.74, 2.926, 10.913], [5.31, 1.259, 6.826], [0.48, 10.253, 5.17], [3.506, 1.878, 9.793], [3.064, 2.584, 8.392], [1.261, 10.359, 9.619], [5.927, 8.95, 14.219], [2.675, 5.5, 9.027], [5.648, 9.869, 15.574], [6.389, 8.746, 12.646], [7.001, 9.494, 16.42], [8.989, 8.155, 18.108], [1.996, 9.288, 22.045], [5.488, 10.479, 18.404], [7.227, 9.289, 18.461], [7.294, 5.374, 20.163], [8.994, 9.288, 22.044], [3.838, 9.254, 18.379], [1.979, 6.836, 19.686], [3.746, 8.962, 23.858], [2.027, 5.519, 18.059], [6.999, 3.924, 16.273], [5.456, 5.093, 18.362], [1.992, 1.316, 21.844], [0.191, 4.428, 18.067], [0.226, 5.38, 20.027], [3.892, 2.629, 19.654], [5.495, 4.037, 22.044], [6.08, 2.391, 17.974], [8.996, 4.04, 22.047], [5.495, 6.675, 19.706], [7.285, 0.117, 20.194], [3.745, 1.269, 23.798], [0.244, 6.522, 23.808], [3.747, 10.401, 22.327], [9.277, 2.993, 18.496], [7.246, 6.52, 23.803], [1.996, 4.04, 22.042], [0.257, 7.988, 19.9], [2.153, 0.185, 18.153], [3.741, 0.122, 20.205], [5.561, 1.438, 19.75], [0.248, 3.71, 23.857], [3.753, 7.885, 19.923], [5.495, 7.816, 23.434], [0.244, 10.403, 22.328], [7.323, 4.068, 18.482], [7.244, 3.71, 23.859], [0.272, 0.482, 20.077], [0.244, 8.964, 23.857], [8.993, 1.316, 21.847], [8.928, 0.16, 18.206], [3.556, 4.185, 18.397], [8.872, 5.492, 18.094], [7.237, 2.683, 20.05], [8.884, 1.44, 19.732], [9.0, 6.818, 19.696], [8.994, 7.816, 23.434], [8.996, 6.568, 21.85], [3.747, 6.52, 23.806], [5.495, 2.565, 23.433], [5.493, 1.315, 21.847], [0.245, 1.27, 23.8], [2.153, 1.413, 19.704], [7.243, 8.962, 23.858], [2.018, 8.168, 18.065], [5.493, 6.563, 21.85], [5.531, 7.95, 18.132], [8.995, 2.565, 23.433], [1.994, 7.817, 23.437], [1.607, 3.021, 18.583], [0.356, 9.488, 16.301], [0.246, 5.155, 22.334], [5.496, 9.287, 22.041], [3.746, 5.154, 22.332], [7.246, 1.269, 23.804], [0.21, 9.407, 18.258], [7.246, 5.152, 22.332], [1.994, 6.568, 21.853], [1.995, 2.565, 23.429], [7.246, 10.403, 22.33], [3.745, 3.711, 23.857], [3.643, 5.38, 20.173], [10.426, 4.639, 14.2], [4.192, 9.463, 16.24], [9.468, 3.215, 13.512], [5.65, 4.592, 10.434], [0.198, 4.539, 15.973], [7.603, 6.772, 15.942], [5.691, 2.697, 16.243], [2.309, 0.865, 15.689], [4.976, 7.821, 11.999], [7.242, 7.875, 19.977], [4.636, 6.062, 14.009], [1.778, 7.712, 15.61], [8.994, 0.301, 15.289], [4.038, 3.419, 16.555]]}, "structure_after_r2SCAN": {"cell_angstrom": [10.5, 10.5, 29.0], "elements": "Si O O O O Si Si O O O Si O Si O O Si Si O Si Si O O O O O O O Si O O Si O O O O O O O Si O Si Si O O Si O Si O O O O Si O O O O Si O O O Si O O Si O O Si O O Si Si Si O O O O Hf O O Hf Hf O O O O O Hf O O O O O Hf O O O Hf O O O O O O Hf O O Hf Hf Hf O O O O O Hf O O Hf Hf Hf O O Hf O O Hf O O O O Hf Hf O O Hf O Hf O Hf Hf O Hf Hf O O Ti O O Tl O Tl Ti Tl O O Tl Tl Tl O", "tags": "111110100100100011010101010011010011110010011010100100100001111001011011112111211211121112121122212211112122121221111112222221212122112222122222111111111111111", "positions_angstrom": [[8.306, 3.099, 12.417], [7.229, 7.099, 12.468], [2.667, 8.458, 10.847], [8.08, 9.36, 12.343], [7.591, 4.572, 12.402], [1.683, 9.349, 5.864], [9.146, 6.926, 9.551], [3.358, 4.165, 8.46], [4.925, 0.256, 5.622], [8.592, 8.36, 10.013], [9.61, 0.079, 6.049], [5.833, 0.377, 8.089], [3.179, 1.74, 11.371], [0.012, 7.313, 8.741], [5.95, 8.423, 5.292], [5.747, 9.278, 8.359], [8.152, 1.714, 9.909], [1.735, 5.107, 10.286], [7.364, 8.308, 6.137], [6.061, 1.204, 11.897], [2.105, 6.207, 7.708], [2.149, 2.913, 11.737], [8.967, 1.576, 5.871], [3.864, 4.934, 11.894], [4.511, 8.769, 7.413], [5.253, 8.816, 9.787], [7.072, 8.589, 7.72], [4.584, 9.181, 5.819], [8.96, 0.365, 10.261], [2.447, 0.353, 11.821], [1.116, 0.447, 8.169], [4.61, 1.914, 12.118], [8.209, 4.13, 6.561], [3.106, 8.949, 5.141], [9.396, 5.974, 13.634], [5.914, 0.806, 15.142], [6.596, 1.558, 10.378], [5.815, 10.145, 12.051], [8.014, 2.541, 6.793], [8.266, 6.064, 8.461], [8.386, 6.02, 12.353], [0.682, 6.831, 7.336], [0.907, 7.991, 6.258], [0.159, 9.288, 11.598], [4.169, 7.862, 10.576], [1.533, 2.036, 8.154], [9.082, 9.476, 11.099], [8.243, 2.182, 8.365], [3.86, 6.535, 9.622], [2.145, 10.183, 7.176], [6.48, 2.259, 6.385], [1.635, 9.693, 11.018], [10.131, 0.107, 7.606], [10.202, 5.732, 6.68], [7.174, 1.996, 12.83], [7.892, 6.78, 5.967], [8.597, 5.654, 6.911], [3.987, 2.076, 7.194], [8.492, 9.428, 5.729], [9.223, 6.076, 10.939], [2.333, 4.538, 11.742], [1.432, 5.025, 12.995], [8.784, 2.855, 10.876], [5.31, 1.259, 6.826], [0.48, 10.253, 5.17], [3.529, 1.863, 9.779], [3.064, 2.584, 8.392], [1.291, 10.335, 9.601], [6.068, 8.721, 14.114], [2.675, 5.5, 9.027], [5.927, 9.689, 15.427], [6.465, 8.652, 12.542], [7.334, 9.321, 16.181], [9.372, 7.93, 17.848], [2.393, 9.021, 21.764], [5.875, 10.246, 18.153], [7.614, 9.056, 18.212], [7.686, 5.117, 19.89], [9.392, 9.021, 21.763], [4.198, 9.035, 18.171], [2.369, 6.586, 19.422], [4.143, 8.695, 23.577], [2.42, 5.284, 17.786], [7.414, 3.693, 16.012], [5.853, 4.864, 18.092], [2.389, 1.048, 21.563], [0.576, 4.196, 17.839], [0.622, 5.125, 19.762], [4.275, 2.379, 19.363], [5.892, 3.769, 21.763], [6.418, 2.182, 17.698], [9.393, 3.773, 21.766], [5.884, 6.426, 19.436], [7.682, -0.13, 19.918], [4.142, 1.002, 23.517], [0.641, 6.254, 23.528], [4.144, 10.134, 22.046], [9.676, 2.756, 18.247], [7.642, 6.253, 23.522], [2.393, 3.773, 21.761], [0.637, 7.731, 19.642], [2.549, -0.033, 17.899], [4.124, -0.122, 19.936], [5.948, 1.204, 19.476], [0.645, 3.443, 23.576], [4.141, 7.628, 19.677], [5.892, 7.548, 23.153], [0.641, 10.136, 22.047], [7.722, 3.821, 18.213], [7.641, 3.443, 23.578], [0.657, 0.215, 19.787], [0.641, 8.696, 23.576], [9.39, 1.049, 21.566], [9.299, -0.057, 17.916], [3.941, 3.949, 18.12], [9.25, 5.26, 17.835], [7.624, 2.428, 19.763], [9.274, 1.193, 19.457], [9.378, 6.578, 19.428], [9.392, 7.549, 23.154], [9.393, 6.3, 21.569], [4.144, 6.253, 23.525], [5.892, 2.297, 23.152], [5.89, 1.048, 21.566], [0.642, 1.003, 23.519], [2.542, 1.186, 19.436], [7.64, 8.694, 23.577], [2.391, 7.941, 17.83], [5.89, 6.296, 21.569], [5.914, 7.714, 17.872], [9.392, 2.298, 23.152], [2.391, 7.55, 23.157], [1.998, 2.783, 18.305], [0.742, 9.316, 16.069], [0.643, 4.888, 22.054], [5.893, 9.019, 21.761], [4.143, 4.886, 22.052], [7.643, 1.002, 23.524], [0.592, 9.172, 18.021], [7.643, 4.885, 22.051], [2.391, 6.3, 21.572], [2.392, 2.298, 23.149], [7.644, 10.136, 22.05], [4.142, 3.444, 23.577], [4.035, 5.12, 19.891], [10.538, 4.575, 14.075], [4.48, 9.277, 16.088], [9.576, 3.146, 13.412], [5.727, 4.571, 10.306], [0.492, 4.386, 15.773], [7.631, 6.518, 15.826], [6.056, 2.512, 15.969], [2.674, 0.761, 15.487], [5.008, 7.75, 11.95], [7.625, 7.629, 19.713], [4.793, 5.857, 13.923], [2.192, 7.598, 15.341], [9.341, 0.124, 15.137], [4.416, 3.267, 16.248]]}, "run_times": ["melt and quench of 2 cells with the learned potential PET-MAD, 64 runs (159 atoms): 1,997 to 5,311 s each on 4 vCPUs (AMD EPYC, Intel Xeon).", "r²SCAN relaxation, 125 runs (159 atoms): 112 to 1,273 s each on 16 vCPUs (AMD EPYC, Intel Xeon).", "HSE06 single point, 4 runs (159 atoms): 459 to 720 s each on 16 vCPUs (AMD EPYC)."]}